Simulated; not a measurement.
{"material": "amorphous SiO₂/largely crystalline HfO₂ with an oxide layer of 75% Ga and 25% Nb", "family": "dipole layers between amorphous silica and largely crystalline hafnia", "design": {"dopant": "Nb", "codopant": "Ga", "share": 75}, "added_cations_1e14_per_cm2": {"Ga": 5.44, "Nb": 1.81}, "method": "Learned potentials made this structure. NEP89 quenched the two films, and PET-MAD relaxed them, and then, with every mass set to 25 u, melted the middle of the stack at 5000 K, held it at 3200 K for 4.5 ps, cooled it to 1400 K in 9 ps and then to 100 K, and relaxed it. r²SCAN at 500 eV (PAW, Γ point, dipole correction) then relaxed it for up to 12 steps, towards 0.12 eV/Å. Atoms tagged 0 stayed where the potentials put them, and those tagged 2 moved as one body. The undoped stacks' and crystalline oxides' values were calculated beforehand in the DFT code, with the same PAW files. A threshold shift is the vacuum step of a blank, which is the same stack with a layer of HfO₂, less this stack's.", "check_against_measurements": "This method missed its check: for six elements, differences between mean shifts were 0.32 V off, where 0.25 was allowed and predicting no change gives 0.44. That supports a large change's direction, and not its size. The other quantities are unchecked. No measured shift was compared for Ga. No measured shift was compared for Nb.", "limits": "There is no silicon channel, gate metal or fixed charge, and the layer was put at the interface by hand. The potentials have no explicit long-range electrostatics. PET-MAD's energies favour large dipoles more than r²SCAN's do, so it probably exaggerates differences between layers. The slab's free faces can set its gap. The melt's height is fixed by an assumed volume for each oxide, which the added thickness mostly repeats.", "note": "This is one small glass. Its step scatters from glass to glass by 0.6 to 1.2 V, depending on the layer, so only the mean of many is a prediction. A state's shares are as the DFT code divides it among the atoms, and another division would give other shares.", "zero_of_the_shifts": "The blank only adds HfO₂ to HfO₂, which should shift nothing, yet its vacuum step lies 0.26 ± 0.05 V from that of the stack with no layer, for an unknown cause. So the zero of these shifts is unsure by about that much, and those from the blank were mostly more negative than the measured ones.", "threshold_shift_of_all_cells_V": {"mean": 0.107, "standard_error": 0.062, "cells": 126, "mean_from_the_stack_with_no_layer": 0.369}, "r2SCAN": {"vacuum_step_hafnia_less_silica_eV": -0.836, "slab_gap_eV": 3.014, "highest_filled_state_shares": {"O": 0.95, "Si": 0.0, "Hf": 0.05, "Nb": 0.0, "Ga": 0.0}, "lowest_empty_state_shares": {"O": 0.3, "Si": 0.0, "Hf": 0.04, "Nb": 0.62, "Ga": 0.03}, "threshold_shift_V": -0.86, "largest_force_left_eV_per_angstrom": 0.098, "dopants": {"Ga": {"effective_coordination_number": 4.02, "oxygen_bond_angstrom": 1.841, "share_of_its_oxygens_on_Si": 0.32, "share_of_its_oxygens_on_Hf": 0.68}, "Nb": {"effective_coordination_number": 5.19, "oxygen_bond_angstrom": 1.951, "share_of_its_oxygens_on_Si": 0.09, "share_of_its_oxygens_on_Hf": 0.73}}, "Si_O_Si_bridges": 44, "oxygens_on_one_Si": 8, "O_O_bonds": 0}, "structure_from_the_learned_potentials": {"cell_angstrom": [10.5, 10.5, 29.0], "elements": "O O O O O Si Si O O O O O O O Si O O Si O O O Si Si Si Si O O Si O O O Si O Si O O O O O O O Si O O O Si O Si O O Si Si O O Si O Si O O Si Si O O O Si O Si O O Si O Si O O O O Hf Hf O Hf Hf O O O O O O O O Hf O O Hf Hf O Hf O Hf Hf O O O Hf O Hf Hf O Hf O Hf O O O O Hf O Hf Hf O Hf O Hf O Hf O O O O O O O O O O O O O O O Hf Hf Hf O O Nb O Nb O Ga O O O O O O O Ga O O O O Ga Ga O Ga Ga", "tags": "0001000011000001111000010111010011111001001001101011111011010011100111102112122122111112222121222111112112221121221212221112111222121122212121121111111111111111111111", "positions_angstrom": [[8.595, 2.858, 5.274], [7.49, 2.323, 7.585], [4.572, 2.184, 7.869], [3.946, 2.293, 10.388], [8.938, 7.068, 8.526], [7.246, 3.088, 6.176], [4.482, 1.883, 6.28], [7.182, 4.684, 6.458], [8.033, 3.234, 11.806], [5.029, 0.077, 9.275], [0.291, 10.341, 7.939], [3.583, 8.041, 5.823], [9.866, 8.601, 6.233], [5.073, 6.066, 6.387], [10.054, 2.414, 5.877], [10.25, 4.606, 11.63], [5.642, 4.104, 11.248], [5.02, 1.676, 9.326], [5.884, 1.81, 12.558], [5.875, 2.416, 5.596], [7.478, 7.368, 6.424], [3.532, 6.531, 6.427], [8.811, 2.454, 8.507], [6.295, 6.764, 13.981], [6.568, 6.095, 6.961], [8.934, 3.765, 9.413], [2.612, 10.316, 10.3], [5.373, 0.285, 12.906], [2.935, 6.519, 7.947], [3.416, 4.792, 9.988], [10.207, 0.818, 5.539], [3.209, 9.513, 6.41], [3.57, 3.744, 12.624], [10.393, 8.875, 11.702], [3.81, 10.455, 12.638], [1.667, 1.342, 12.409], [9.008, 1.146, 9.426], [2.65, 5.409, 5.613], [6.499, 6.269, 8.582], [6.475, 2.064, 9.954], [4.184, 0.282, 6.035], [2.167, 3.931, 6.154], [1.205, 5.879, 9.898], [8.343, 9.506, 8.052], [10.048, 2.59, 7.487], [7.698, 6.76, 9.563], [3.51, 1.426, 18.329], [9.527, 10.202, 8.949], [8.057, 5.724, 10.732], [0.786, 3.398, 5.451], [4.044, 3.779, 11.073], [2.372, 10.49, 11.893], [10.068, 9.412, 10.223], [4.478, 8.38, 10.391], [0.674, 5.933, 11.455], [2.064, 4.099, 7.788], [3.786, 9.567, 9.48], [5.584, 0.092, 14.483], [1.741, 9.798, 5.815], [8.836, 4.324, 10.916], [8.673, 8.107, 7.257], [3.147, 9.31, 8.013], [10.284, 7.263, 11.623], [5.839, 7.302, 12.502], [5.876, 8.365, 11.28], [3.262, 2.797, 5.749], [2.335, 5.307, 8.859], [7.135, 8.069, 10.314], [6.217, 9.8, 11.958], [6.547, 2.764, 11.421], [9.294, 9.481, 12.703], [0.245, 10.005, 6.349], [3.889, 2.743, 23.659], [7.254, 0.296, 19.222], [5.378, 3.025, 15.36], [1.448, 2.742, 23.719], [5.265, 1.009, 19.232], [2.597, 4.492, 23.294], [9.097, 7.992, 21.705], [9.146, 0.941, 19.545], [0.008, 6.241, 22.195], [9.138, 9.747, 23.655], [9.86, 2.752, 19.983], [7.954, 6.344, 19.683], [5.307, 7.379, 15.1], [2.289, 7.24, 15.753], [1.598, 4.792, 16.688], [9.137, 2.746, 23.658], [6.696, 2.744, 23.712], [2.596, 0.992, 23.293], [6.377, 0.994, 21.894], [0.783, 2.006, 17.45], [7.843, 4.493, 23.286], [8.694, 4.518, 19.569], [1.447, 9.74, 23.718], [0.01, 2.744, 22.189], [9.1, 1.0, 21.701], [7.36, 9.927, 17.24], [4.084, 7.993, 19.417], [2.381, 4.186, 19.358], [3.606, 5.29, 14.939], [5.173, 2.814, 20.058], [2.596, 7.99, 23.295], [1.471, 3.687, 14.483], [10.42, 3.54, 16.117], [5.258, 6.244, 22.185], [6.372, 4.494, 21.895], [7.844, 7.993, 23.287], [6.264, 5.145, 13.98], [1.25, 5.52, 18.482], [3.849, 0.994, 21.707], [5.736, 0.752, 17.197], [6.696, 6.244, 23.711], [3.89, 9.746, 23.665], [9.081, 6.602, 16.398], [3.848, 7.998, 21.708], [9.303, 7.753, 19.515], [7.846, 0.994, 23.285], [1.125, 0.993, 21.903], [0.012, 9.741, 22.188], [4.97, 6.311, 20.077], [6.779, 3.958, 16.707], [9.036, 0.557, 17.525], [5.259, 2.744, 22.186], [0.911, 10.175, 15.965], [9.773, 4.837, 17.834], [8.468, 3.171, 16.074], [1.123, 4.494, 21.908], [1.449, 6.241, 23.726], [3.892, 6.244, 23.662], [4.884, 9.758, 20.041], [6.697, 9.744, 23.713], [10.216, 5.428, 15.171], [10.061, 9.721, 19.974], [9.094, 4.5, 21.702], [3.845, 4.498, 21.705], [9.138, 6.243, 23.666], [5.08, 8.096, 17.743], [1.125, 7.988, 21.906], [4.21, 6.644, 16.55], [5.258, 9.745, 22.189], [4.262, 4.517, 19.443], [1.389, 9.237, 12.243], [6.374, 7.995, 21.896], [2.15, 0.786, 17.24], [7.286, 3.529, 18.612], [1.734, 5.566, 14.672], [4.848, 4.902, 17.521], [1.647, 1.905, 14.087], [2.974, 1.319, 15.496], [7.822, 7.224, 14.422], [0.132, 7.342, 17.82], [10.072, 8.072, 15.402], [0.01, 6.16, 20.08], [7.317, 5.784, 16.609], [8.235, 8.248, 17.773], [4.888, 1.293, 15.612], [10.424, 1.85, 14.836], [1.639, 5.966, 12.796], [8.199, 10.082, 15.366], [2.875, 6.739, 18.402], [1.129, 8.444, 16.607], [4.746, 4.153, 13.973], [2.27, 9.481, 17.929], [8.817, 8.729, 14.216], [9.77, 0.487, 15.807]]}, "structure_after_r2SCAN": {"cell_angstrom": [10.5, 10.5, 29.0], "elements": "O O O O O Si Si O O O O O O O Si O O Si O O O Si Si Si Si O O Si O O O Si O Si O O O O O O O Si O O O Si O Si O O Si Si O O Si O Si O O Si Si O O O Si O Si O O Si O Si O O O O Hf Hf O Hf Hf O O O O O O O O Hf O O Hf Hf O Hf O Hf Hf O O O Hf O Hf Hf O Hf O Hf O O O O Hf O Hf Hf O Hf O Hf O Hf O O O O O O O O O O O O O O O Hf Hf Hf O O Nb O Nb O Ga O O O O O O O Ga O O O O Ga Ga O Ga Ga", "tags": "0001000011000001111000010111010011111001001001101011111011010011100111102112122122111112222121222111112112221121221212221112111222121122212121121111111111111111111111", "positions_angstrom": [[8.595, 2.858, 5.274], [7.49, 2.323, 7.585], [4.572, 2.184, 7.869], [3.788, 2.27, 10.339], [8.938, 7.068, 8.526], [7.246, 3.088, 6.176], [4.482, 1.883, 6.28], [7.182, 4.684, 6.458], [7.885, 3.236, 11.854], [4.949, 0.084, 9.38], [0.291, 10.341, 7.939], [3.583, 8.041, 5.823], [9.866, 8.601, 6.233], [5.073, 6.066, 6.387], [10.054, 2.414, 5.877], [10.128, 4.586, 11.562], [5.403, 3.957, 11.532], [4.937, 1.682, 9.345], [5.858, 1.563, 12.585], [5.875, 2.416, 5.596], [7.478, 7.368, 6.424], [3.532, 6.531, 6.427], [8.811, 2.454, 8.507], [5.835, 6.762, 13.861], [6.568, 6.095, 6.961], [8.825, 3.756, 9.419], [2.488, 10.252, 10.315], [5.166, 0.154, 13.036], [2.935, 6.519, 7.947], [3.445, 4.817, 9.944], [10.207, 0.818, 5.539], [3.209, 9.513, 6.41], [3.084, 3.728, 12.47], [10.265, 8.84, 11.639], [3.6, 10.521, 12.659], [1.368, 1.304, 12.274], [8.997, 1.143, 9.429], [2.65, 5.409, 5.613], [6.499, 6.269, 8.582], [6.351, 2.131, 10.007], [4.184, 0.282, 6.035], [2.167, 3.931, 6.154], [1.145, 5.836, 9.835], [8.343, 9.506, 8.052], [10.048, 2.59, 7.487], [7.671, 6.785, 9.573], [2.821, 1.612, 18.088], [9.527, 10.202, 8.949], [7.925, 5.701, 10.731], [0.786, 3.398, 5.451], [3.85, 3.728, 11.054], [2.17, 10.466, 11.889], [10.137, 9.393, 10.151], [4.357, 8.341, 10.35], [0.51, 5.931, 11.339], [2.064, 4.099, 7.788], [3.697, 9.568, 9.499], [5.143, 0.107, 14.669], [1.741, 9.798, 5.815], [8.685, 4.294, 10.922], [8.673, 8.107, 7.257], [3.147, 9.31, 8.013], [10.077, 7.243, 11.457], [5.509, 6.966, 12.275], [5.7, 8.212, 11.27], [3.262, 2.797, 5.749], [2.335, 5.307, 8.859], [7.038, 8.063, 10.359], [5.972, 9.478, 12.276], [6.407, 2.676, 11.542], [9.068, 9.504, 12.459], [0.245, 10.005, 6.349], [3.024, 3.162, 23.245], [6.568, 0.519, 18.875], [4.683, 3.091, 15.124], [0.582, 3.161, 23.306], [4.685, 1.399, 18.992], [1.732, 4.91, 22.88], [8.232, 8.41, 21.291], [8.391, 1.335, 19.065], [-0.857, 6.66, 21.781], [8.272, 10.165, 23.242], [9.101, 3.155, 19.617], [7.202, 6.695, 19.224], [4.807, 7.57, 14.789], [1.755, 7.466, 15.508], [0.92, 5.02, 16.428], [8.272, 3.164, 23.244], [5.83, 3.162, 23.298], [1.73, 1.41, 22.879], [5.511, 1.413, 21.48], [0.048, 2.2, 17.246], [6.978, 4.912, 22.873], [7.902, 4.847, 19.166], [0.582, 10.158, 23.304], [-0.855, 3.162, 21.775], [8.234, 1.418, 21.288], [6.56, 10.189, 16.714], [3.214, 8.463, 19.006], [1.599, 4.379, 19.032], [3.042, 5.465, 14.773], [4.388, 3.261, 19.661], [1.731, 8.409, 22.881], [0.955, 3.829, 14.282], [9.78, 3.705, 15.79], [4.393, 6.662, 21.771], [5.507, 4.913, 21.482], [6.978, 8.411, 22.873], [5.717, 5.163, 14.139], [0.508, 5.751, 18.241], [2.984, 1.413, 21.294], [5.053, 1.113, 17.01], [5.831, 6.663, 23.297], [3.024, 10.165, 23.251], [8.489, 6.752, 16.084], [2.982, 8.416, 21.294], [8.506, 8.14, 19.101], [6.981, 1.413, 22.871], [0.26, 1.411, 21.49], [-0.854, 10.16, 21.775], [4.17, 6.758, 19.701], [6.131, 4.178, 16.314], [8.15, 0.937, 17.034], [4.394, 3.162, 21.772], [0.19, 10.348, 15.906], [9.105, 5.078, 17.474], [7.836, 3.454, 15.654], [0.258, 4.913, 21.494], [0.584, 6.66, 23.312], [3.027, 6.662, 23.248], [4.129, 10.134, 19.668], [5.832, 10.163, 23.299], [9.61, 5.55, 14.814], [9.299, 10.132, 19.535], [8.229, 4.918, 21.289], [2.98, 4.916, 21.291], [8.272, 6.661, 23.253], [4.34, 8.471, 17.382], [0.259, 8.406, 21.492], [3.672, 6.896, 16.283], [4.393, 10.163, 21.776], [3.445, 4.962, 19.091], [1.229, 9.185, 12.277], [5.509, 8.413, 21.482], [1.427, 0.961, 17.124], [6.648, 3.633, 18.224], [1.158, 5.753, 14.545], [4.258, 5.164, 17.212], [1.087, 2.066, 13.846], [2.266, 1.383, 15.338], [7.357, 7.275, 14.193], [-0.567, 7.603, 17.5], [9.625, 8.135, 15.022], [-0.789, 6.534, 19.699], [6.716, 6.011, 16.442], [7.552, 8.594, 17.312], [4.116, 1.422, 15.467], [9.846, 2.003, 14.52], [1.43, 6.068, 12.665], [7.661, 10.176, 14.915], [2.221, 6.849, 18.096], [0.508, 8.601, 16.33], [4.117, 4.289, 13.848], [1.663, 9.598, 17.81], [8.34, 8.798, 13.891], [9.109, 0.668, 15.474]]}, "run_times": ["melt and quench of 2 cells with the learned potential PET-MAD, 64 runs (166 atoms): 2,062 to 4,913 s each on 4 vCPUs (AMD EPYC, Intel Xeon).", "r²SCAN relaxation, 128 runs (166 atoms): 105 to 1,262 s each on 16 vCPUs (AMD EPYC, Intel Xeon).", "HSE06 single point, 4 runs (166 atoms): 441 to 734 s each on 16 vCPUs (AMD EPYC)."]}